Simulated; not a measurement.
{"formula": "La6CS5", "space_group": "C2/m", "property": "plasma frequency and Fermi velocity", "method": {"name": "r²SCAN", "program": "The DFT code and BoltzTraP2 26.3.1", "known_error": "In our tests on 28 metals, its plasma frequencies missed the measured ones by 13% in the median and were mostly too high, most of all in the magnets Fe and FeSn, at 1.7 and 2.6 times the measured."}, "notes": ["BoltzTraP2 interpolated the bands from 1550 irreducible k-points. The sums over the Fermi surface are at 300 K, without spin–orbit coupling. The plasma frequency is Drude's, unscreened. All electrons are taken to have one mean free path λ, which isn't calculated. Correlations that make electrons heavier are left out."], "values": {"plasma_frequency_eV": 3.86, "rms_fermi_velocity_1e5_m_per_s": 5.8, "resistivity_times_mean_free_path_1e-16_ohm_m2": 20.2, "lowest_plasma_frequency_eV": 3.7, "highest_plasma_frequency_eV": 3.94, "resistivity_times_mean_free_path_along_best_axis_1e-16_ohm_m2": 19.2, "resistivity_times_mean_free_path_along_worst_axis_1e-16_ohm_m2": 21.8}, "structure": {"cell": {"a": 7.158, "b": 12.385, "c": 7.167, "beta": 109.45}, "sites": [["La", "4i", 0.2326, 0, 0.7657], ["La", "8j", 0.2335, 0.1558, 0.2339], ["C", "2a", 0, 0, 0], ["S", "2d", 0, 0.5, 0.5], ["S", "4g", 0, 0.3335, 0], ["S", "4h", 0, 0.1712, 0.5]], "relaxed_in": "r²SCAN", "starting_structure": "a calculated one from the Alexandria database"}, "ground_state": {"method": "r²SCAN", "program": "dft", "energy_above_hull_meV_per_atom": 0, "magnetic_order": "none"}, "notes_on_the_results": {"notes": ["The plasma frequency is 3.94 eV at 4° from a, 3.93 along b and 3.70 at 4° from the normal to the ab plane, with a root mean square of 3.86. On their own k-mesh, these sums have 0.42 states per eV and atom at the Fermi level.", "The resistivity times λ is 19.2 × 10⁻¹⁶ Ω m² along b, 19.7 at 2° from the normal to the bc plane and 21.8 at 2° from c, with a harmonic mean of 20.2."]}, "run_times": {"this_property": ["r²SCAN single point with band energies, 7 runs (12 atoms, 180 k-points): from 22 s (bands at 84 k-points) to 91 s (bands at 1,550 k-points) on 16 vCPUs (AMD EPYC), summing to 4.7 min.", "BoltzTraP2, band interpolation and Boltzmann transport, 4 runs (12 atoms, 6 bands): from 3 s (84 irreducible k-points) to 10 s (1,550 irreducible k-points) on 4 vCPUs (Intel Xeon), summing to 21 s.", "Together these used 76 vCPU-minutes."]}}